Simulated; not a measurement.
{"formula": "Ba2CaCr2O6", "space_group": "I4/mmm", "property": "effective masses", "method": {"name": "r²SCAN+U without spin–orbit coupling or phonons, as the bare bands' conductivity masses, averaged over each edge's carriers at 300 K", "program": "The DFT code and BoltzTraP2 26.3.1"}, "notes": ["A carrier's mass is the harmonic mean over directions.", "The distance to the next band is the least at one k-point, among the states within 0.1 eV of the edge.", "The moments are held in their order, which a real crystal may have lost at 300 K. Another order, even of nearly the same energy, can halve or double a heavy mass.", "Values are capped at 50 mₑ. A heavier mass is only rough, and the interpolation's noise can make it far too light.", "These masses can depend strongly on the U, and with the same U two codes differed by a quarter in one of our tests. Real carriers in such a crystal may hop as small polarons, which are left out.", "Coordinates of k are in the reciprocal axes of the conventional cell.", "The remaining notes are on the crystal's structure and ground state.", "In our tests on oxides, the gap in r²SCAN with a U missed measured ones by 0.5 eV on average, and was about as often too wide as too narrow.", "r²SCAN+U can choose the wrong magnetic order, or give one to a crystal that really has none."], "caution": "Some of these results are doubtful; see the notes after them.", "values": {"electron_mass_mₑ": 0.9, "electron_masses_by_direction_mₑ": {"in the ab plane": 0.6, "along c": "over 50"}, "electron_density_of_states_mass_mₑ": 1.8, "effective_density_of_conduction_states_at_300_K_per_cm3": 6.1e+19, "conduction_bottom_at": "zone-boundary point k = (0.5, 0.5, 0)", "distance_to_the_next_conduction_band_of_its_spin_eV": 2.36, "hole_mass_mₑ": 3.9, "hole_masses_by_direction_mₑ": {"in the ab plane": 2.6, "along c": "over 50"}, "hole_density_of_states_mass_mₑ": 5.4, "effective_density_of_valence_states_at_300_K_per_cm3": 3.1e+20, "valence_top_at": "zone-boundary point k = (0.5, 0.5, 0)", "distance_to_the_next_valence_band_of_its_spin_eV": 0.07}, "structure": {"cell": {"a": 3.926, "c": 20.15}, "sites": [["Ba", "4e", 0, 0, 0.1776], ["Ca", "2a", 0, 0, 0], ["Cr", "4e", 0, 0, 0.4081], ["O", "4e", 0, 0, 0.3141], ["O", "8g", 0, 0.5, 0.0758]], "relaxed_in": "r²SCAN+U (U = 1 eV on Cr)", "starting_structure": "a calculated one from the Open Quantum Materials Database"}, "ground_state": {"method": "r²SCAN+U", "program": "dft", "energy_above_hull_meV_per_atom": 39, "magnetic_order": "antiferromagnetic"}, "notes_on_the_results": {"notes": ["Electrons, whose edge lies at the zone-boundary point k = (0.5, 0.5, 0): 0.60 mₑ in the ab plane and 5500 along c, with a harmonic mean of 0.90. Their density-of-states mass, with all bands and valleys, is 1.80 mₑ. At the edge's own wavevector, the next band of its spin lies 2.47 eV higher. Among the states within 0.1 eV of the edge, that vertical distance falls to about 2.36 eV.", "Holes, whose edge lies at the zone-boundary point k = (0.5, 0.5, 0): 2.60 mₑ in the ab plane and 1200 along c, with a harmonic mean of 3.90. Their density-of-states mass, with all bands and valleys, is 5.37 mₑ. At the edge's own wavevector, the next band of its spin lies 0.07 eV lower. Among the states within 0.1 eV of the edge, that vertical distance is no smaller.", "The gap of these bands, 0.86 eV, is well under HSE06's, 2.12, but HSE06 can overstate the gaps of such compounds, so either may be the nearer."], "on_the_method": {"known_error": "We have no test on magnets or on bands as narrow as its holes', whose masses depend strongly on the functional and the U, and whose real carriers often hop as small polarons."}}, "run_times": {"this_property": ["r²SCAN+U single point with band energies, 5 runs (11 atoms, 256 k-points, spin-polarised): from 12 s (bands at 45 k-points) to 46 s (bands at 320 k-points) on 16 vCPUs (AMD EPYC), summing to 1.9 min.", "r²SCAN+U single point with band energies (11 atoms, 256 k-points, bands at 1 k-point, spin-polarised): 20 s on 4 vCPUs (AMD EPYC).", "BoltzTraP2, band interpolation and Boltzmann transport (11 atoms, 8 bands, 306 irreducible k-points): 6 s on 4 vCPUs (AMD EPYC).", "Together these used 33 vCPU-minutes."]}}